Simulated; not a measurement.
{"formula": "EuZn2Ge2", "space_group": "P4/nmm", "property": "dilute substitutional solute", "of": {"solute": "Ta"}, "method": {"name": "r²SCAN supercell, relaxed in a fixed cell and corrected for its strain", "program": "dft", "known_error": "In pure non-magnetic metals, plain r²SCAN missed 22 measured heats of solution by 0.13 eV on average and up to 0.5, 32 changes of volume by 0.6 Å³ and up to 3.8, with transition metals' the worst, and 18 bindings with a vacancy by 0.07 eV and up to 0.2, and all three heats at saturation were 0.3 to 0.7 eV too high; no compound was checked; no magnet was checked in this functional."}, "notes": ["One atom of Ta took the place of one of Zn or Ge or Eu in an antiferromagnetic supercell of 100 atoms that repeats every 9.6 Å, and the atoms were relaxed in the fixed cell. Each of five unlike sites was calculated.", "An element's sites are numbered in the order in which the structure lists them.", "The remaining notes are on the crystal's structure and ground state.", "r²SCAN puts Eu's filled 4f levels too high, which narrows the gap of a compound of divalent Eu or closes it, and its volume can be 5% too small.", "r²SCAN can choose the wrong magnetic order in a metal."], "caution": "The crystal's structure or ground state is in some doubt; see the notes after the results.", "values": {"replaces": "Zn", "site": ["Zn", "2a", 0.75, 0.25, 0], "heat_of_solution_from_its_element_eV": 0.39, "chemical_potential_of_the_replaced_atom_for_that_heat_from_its_element_eV": -0.2, "heat_of_solution_at_saturation_eV": 1.06, "change_of_volume_Å3_per_solute_atom": 7.0, "solute_moment_μB": 0.2}, "structure": {"origin_choice": 2, "cell": {"a": 4.313, "c": 10.484}, "sites": [["Eu", "2c", 0.25, 0.25, 0.2502], ["Zn", "2a", 0.75, 0.25, 0], ["Zn", "2c", 0.25, 0.25, 0.6328], ["Ge", "2b", 0.75, 0.25, 0.5], ["Ge", "2c", 0.25, 0.25, 0.8649]], "relaxed_in": "r²SCAN", "starting_structure": "a calculated one from the Materials Project"}, "ground_state": {"method": "r²SCAN", "program": "dft", "energy_above_hull_meV_per_atom": 0, "magnetic_order": "antiferromagnetic", "kind_of_order_is_decided_in_this_method": false}, "notes_on_the_results": {"notes": ["Its heat of solution on Zn1 is 0.39 eV, counted from bcc Ta (space group Im-3m). That is for the growth of the host that favours the solute most, with a chemical potential, counted from the element at 0 K, of −0.20 eV for Zn, in equilibrium with elemental Ge and solid Eu₃Zn₄Ge₄ (structure by analogy). The heat would be 1.28 eV on Zn2, 2.08 eV on Ge1, 2.98 eV on Eu and 4.00 eV on Ge2, in the growth that favours each. So those differences needn't be site preferences. The Ta prefers the site of Zn1 to that of Ge1 by 1.75 eV where the host is grown poorest in Zn, the site of Zn1 to that of Ge1 by 1.62 eV where it is poorest in Ge, and the site of Zn1 to that of Ge1 by 1.64 eV where it is poorest in Eu. At saturation the heat on Zn1 is 1.06 eV, with chemical potentials, counted from the elements at 0 K, of −0.67 eV for Ta and −0.20 eV for Zn, in equilibrium with elemental Ge, solid Eu₃Zn₄Ge₄ (structure by analogy) and solid Ta₅Ge₃ from our own calculations. That heat depends on how stable solid Eu₃Zn₄Ge₄ and solid Ta₅Ge₃ really are, for which only a predicted structure was used. The higher the heat at saturation, the less dissolves.", "With the Ta on Zn1, relaxing moves the nearest atoms: 4 Ge by 0.03 Å inwards; 4 Zn by 0.03 Å inwards. The Ta stays on the site, and as nearest neighbours has 4 Ge at 2.55 Å and 4 Zn at 3.02 Å. By the cell's stress and the host's bulk modulus, each atom of Ta would swell the crystal by 7.0 Å³, or 36% of a mean atom's volume. The Ta has a moment of 0.21 μB. A real solute's may fluctuate or be screened, which this calculation can't show, and its size and heat depend on it. The cell has a net moment of 1.03 μB, along the solute's.", "On Zn2 the Ta would change the volume by +10.5 Å³, has a moment of 0.26 μB, and has 5 Ge at 2.56 Å. On Ge1 it would change the volume by +2.6 Å³, has next to no moment, and has 4 Zn at 2.65 Å and 4 Ge at 2.80 Å. On Eu it would change the volume by +2.1 Å³, ends 1.30 Å off the site, has next to no moment, and has 4 Ge at 2.63 Å and 5 Zn at 2.74 to 2.98 Å. On Ge2 it would change the volume by +5.6 Å³, ends 1.15 Å off the site, has next to no moment, and has 5 Zn at 2.56 to 2.66 Å.", "No site between the atoms was calculated. Each cell was relaxed again after the Ta had been pushed 0.3 Å off its place, so that no symmetry could hold it. That gained no more than 0.02 eV. A lower form may still have been missed. Zero-point motion and the entropy of vibrations are left out.", "The remaining notes are on the crystal's structure and ground state.", "The magnetic order is undecided, since the lowest states are too close to rank with confidence."]}, "run_times": {"this_property": ["Choice of a supercell: 1 s on 16 vCPUs (Intel Xeon).", "r²SCAN single point, 13 runs (spin-polarised): from 85 s (20 atoms, 450 k-points) to 14 min (100 atoms, 9 k-points) on 16 vCPUs, summing to 65 min.", "r²SCAN single point, 5 runs (100 atoms, 90 k-points, spin-polarised): 12 to 34 min each on 32 vCPUs, summing to 2.1 h.", "r²SCAN relaxation in a fixed cell, 15 runs (100 atoms, 9 k-points, spin-polarised): from 4.0 min (4 steps) to 23 min (13 steps) on 16 vCPUs (Intel Xeon), summing to 2.6 h.", "Together these used 126 vCPU-hours.", "Its runs, timed or not, include those on the perfect crystal, but not any shared ones behind its elements' energies and its competing phases."]}}